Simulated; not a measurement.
{"formula": "BaU4O10", "space_group": "I4/mmm", "property": "orbital make-up of the electronic states", "method": {"name": "r²SCAN+U (U = 1 eV on uranium), with Löwdin's projections of the states", "program": "dft", "known_error": "We haven't tested it with a U on an f shell, and without a U another choice of orbitals often changes a share by 10 to 60% of itself, and typically moves a centre by 0.1 eV, or by 0.3 for an early metal's d and 0.7 for a metal's p."}, "notes": ["The DFT code projects the states on free atoms' orbitals, made orthogonal by Löwdin's method, and our own script averages over energy, so counts and shares are approximate.", "A shell's centre is the mean energy of the middle 80% of its filled states, over all its element's atoms, and its marks are the means around their 10% and 90% points. Its count includes its share of the bonds, so a formally empty shell has one too.", "What a shell has below the lowest energy that is counted, as in the 2s bands of N, O and F, is left out, so its count can be short.", "Energies are from the Fermi level, and states are counted down to −12 eV, or −17 for Ba 5p. A shell may have gaps between its marks, so its centre is a mean and needn't be a level. Weight in a distant band can pull a mark far out, and the centre too.", "The U lowers the filled states of the shell that it acts on and raises the empty ones, so these figures depend on its size.", "In reality the 5f states of U are much changed by spin–orbit coupling and by correlation, which are left out, so their figures are only a rough guide.", "Densities of states are of both spins, and are converged to about 5%, except beside narrow peaks and in dips. Those at the Fermi level are averaged over about 0.1 eV, so beside a steep edge they take in its tail.", "The rest of the states lies in shells that aren't named, such as most elements' outer s, or in no orbital, as between the atoms. Most metals' empty p shells aren't projected on, so their neighbours' counts and shares take in part of that weight.", "The empty d shell of Ba is projected on for the shares, and not for the counts.", "The d shells of Ba and U are wide enough to take in part of the neighbours' states, so their weight in the filled states and at the Fermi level can be too high.", "These states are calculated without spin–orbit coupling, which would split Ba 5p.", "The remaining notes are on the crystal's structure and ground state.", "The ground state's moments on uranium are the spins alone, without the orbital moments that spin–orbit coupling brings. The real moments on uranium, and their order, may be quite different, or they may vanish.", "r²SCAN+U can choose the wrong magnetic order, or give one to a crystal that really has none."], "caution": "The crystal's structure or ground state is in some doubt; see the notes after the results.", "values": {"filled_shells": {"Ba 5p": {"electrons_per_atom": 5.9, "centre_eV": -12.06, "lower_mark_eV": -12.5, "upper_mark_eV": -9.8}, "U 6d": {"electrons_per_atom": 1.4, "centre_eV": -5.29, "lower_mark_eV": -6.3, "upper_mark_eV": -3.6}, "U 5f": {"electrons_per_atom": 2.6, "centre_eV": -2.14, "lower_mark_eV": -4.7, "upper_mark_eV": -0.4}, "O 2p": {"electrons_per_atom": 4.7, "centre_eV": -4.19, "lower_mark_eV": -5.9, "upper_mark_eV": -2.8}}, "states_at_the_fermi_level_per_eV_per_atom": 0.2, "mean_states_per_eV_per_atom_in_ranges_from_the_fermi_level": {"−1.5 to 0 eV": 0.27, "−0.3 to 0 eV": 0.2, "0 to 0.3 eV": 0.23, "0 to 1.5 eV": 0.68}, "shares_at_the_fermi_level_percent": {"U 5f": 83, "O 2p": 13, "U 6d": 1, "Ba 5d": 1, "the rest": 2}, "states_at_the_fermi_level_per_eV_per_atom_of_its_element": {"Ba 5d": 0.041, "U 6d": 0.011, "U 5f": 0.63, "O 2p": 0.038}}, "structure": {"cell": {"a": 3.839, "c": 28.591}, "sites": [["Ba", "2a", 0, 0, 0], ["U", "4e", 0, 0, 0.2015], ["U", "4e", 0, 0, 0.3966], ["O", "4d", 0, 0.5, 0.25], ["O", "8g", 0, 0.5, 0.0652], ["O", "8g", 0, 0.5, 0.1555]], "relaxed_in": "r²SCAN+U (U = 1 eV on uranium)", "starting_structure": "a calculated one from the Alexandria database"}, "ground_state": {"method": "r²SCAN+U", "program": "dft", "energy_above_hull_meV_per_atom": 91, "magnetic_order": "ferromagnetic", "kind_of_order_is_decided_in_this_method": false}, "notes_on_the_results": {"notes": ["Within 1.5 eV of the Fermi level the density of states, per eV and atom and averaged over about 0.1 eV, is highest (1.58) at +1.20 eV. Within 1.5 eV of the Fermi level it is lowest (0.033) at the lower end of that range.", "The remaining notes are on the crystal's structure and ground state.", "The magnetic order is undecided, since a further order might lie lower by a rougher run, and the search that included it couldn't be completed.", "The electrons with a U may settle in several states, and this is the lowest that a search found in this cell.", "The crystal comes out as a metal with its U, which suits insulators: a U favours moments, and an order of charges or orbitals that would open a gap can be missed."]}, "run_times": {"this_property": ["r²SCAN+U single point with density of states, 2 runs (15 atoms, 9×9×9 k-mesh, 17×17×17 k-mesh for the density of states, spin-polarised): 12 to 16 min each on 16 vCPUs (Intel Xeon).", "Of these, the runs added for the analysis of the shells (methods run: r²SCAN+U) used 4.3 vCPU-hours.", "Of these, the runs added for the analysis of the Fermi level (methods run: r²SCAN+U) used 3.1 vCPU-hours.", "A calculation may also rest on runs that weren't added for it."]}}